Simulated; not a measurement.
{"formula": "Nb4Rh5Ga", "space_group": "Pmmm", "property": "relaxed structure and formation energy", "method": {"name": "r²SCAN", "program": "dft", "known_error": "On alloys and other crystals with few anions or none in our tests, it missed measured formation enthalpies by 0.05 eV per atom and volumes by 1.5% on average. Its competing phases and elements may have used any of our builds. Put on one zero, their energies agreed within 0.13 meV per atom in nine of ten, but about one magnetic run in fifty ended in another state."}, "notes": ["A learned potential took the relaxation's first steps, and DFT finished it. No distortion of lower symmetry was looked for, except any that an order of spins or orbitals brings, so the crystal may be unstable against one.", "The hull is built from a list of measured and predicted phases of these elements, in the same method. Most of those were relaxed by a learned potential and then loosely by DFT, which in a few left the potential's cell as it was.", "In our tests the cohesive energies of 22 transition metals missed by 0.4 eV per atom on average, and a compound carries its elements' errors in proportion.", "The states at the Fermi level are averaged over about 0.1 eV.", "A label such as Nb1 counts that element's sites, in the structure's order.", "The formation energy is relative to bcc Nb, fcc Rh and α-Ga.", "Our list of phases has no other structure of this formula, so none was compared."], "values": {"formation_energy_eV_per_atom": -0.489, "energy_above_hull_meV_per_atom": 63, "cohesive_energy_eV_per_atom": 6.07, "band_gap_eV": 0.0, "states_at_fermi_level_per_eV_per_atom": 0.7, "unenhanced_sommerfeld_coefficient_mJ_per_K2_per_mol_of_atoms": 1.64, "density_g_per_cm3": 10.36, "volume_Å3_per_atom": 15.33, "magnetic_order": "none", "dimensions_of_bonding": 3, "is_polar": false, "nearest_neighbours_Å": {"Rh–Rh": 2.71, "Rh–Ga": 2.73, "Nb–Rh": 2.75}, "neighbours": {"Nb1": "8 Rh (4 at 2.75 and 4 at 2.79 Å) and 4 Nb (1 at 2.80, 2 at 2.85 and 1 at 2.90 Å) [cuboctahedron]", "Nb2": "8 Rh (4 at 2.76 and 4 at 2.78 Å), 1 Ga at 2.82 Å and 3 Nb (2 at 2.85 and 1 at 2.90 Å) [cuboctahedron]", "Rh1": "8 Nb at 2.75 Å and 4 Rh (2 at 2.85 and 2 at 2.87 Å) [cuboctahedron]", "Rh2": "8 Nb (4 at 2.76 and 4 at 2.79 Å) and 4 Rh (2 at 2.85, 1 at 2.87 and 1 at 2.89 Å) [cuboctahedron]", "Rh3": "4 Rh (1 at 2.71, 2 at 2.85 and 1 at 2.89 Å), 4 Ga at 2.73 Å and 4 Nb at 2.78 Å [cuboctahedron]", "Ga": "8 Rh at 2.73 Å, 2 Nb at 2.82 Å and 2 Ga at 2.85 Å [cuboctahedron]"}, "lowest_mixture_of_other_formulas": [{"formula": "Nb2Rh5Ga", "space_group": "Pbam", "share_of_atoms": 0.48, "formation_energy_eV_per_atom": -0.647, "structure_is_from": "Alexandria"}, {"formula": "Nb2Rh", "space_group": "P4_2/mnm", "share_of_atoms": 0.36, "formation_energy_eV_per_atom": -0.365, "structure_is_from": "Alexandria"}, {"formula": "Rh2NbGa", "space_group": "I4/mmm", "share_of_atoms": 0.16, "formation_energy_eV_per_atom": -0.687, "structure_is_from": "Alexandria"}], "energy_above_that_mixture_meV_per_atom": 63}, "structure": {"cell": {"a": 2.85, "b": 3.775, "c": 14.246}, "sites": [["Nb", "2q", 0, 0, 0.0982], ["Nb", "2q", 0, 0, 0.302], ["Rh", "1f", 0.5, 0.5, 0], ["Rh", "2t", 0.5, 0.5, 0.2018], ["Rh", "2t", 0.5, 0.5, 0.4048], ["Ga", "1c", 0, 0, 0.5]], "relaxed_in": "r²SCAN", "before_relaxation": {"source": "a calculated one from the Alexandria database", "space_group": "Pmmm", "cell": {"a": 2.868, "b": 3.819, "c": 14.355}, "sites": [["Nb", "2q", 0, 0, 0.0985], ["Nb", "2q", 0, 0, 0.3014], ["Rh", "1f", 0.5, 0.5, 0], ["Rh", "2t", 0.5, 0.5, 0.2017], ["Rh", "2t", 0.5, 0.5, 0.4047], ["Ga", "1c", 0, 0, 0.5]]}}, "notes_on_the_results": {"notes": ["No lower state came from starting with parallel or opposed spins."]}, "run_times": {"relaxation_and_ground_state": ["The learned potential PET-MAD, first guess at the structure, which DFT may not use (10 atoms): 10 s on 4 vCPUs (Intel Xeon).", "r²SCAN single point, 10 runs (10 atoms): from 9 s (200 k-points, light settings) to 28 s (200 k-points, spin-polarised, light settings) on 4 vCPUs (AMD EPYC), summing to 3.1 min.", "r²SCAN single point, 2 runs (20 atoms, spin-polarised, light settings): 15 s (100 k-points) and 17 s (120 k-points) on 16 vCPUs (AMD EPYC).", "r²SCAN relaxation, 2 runs (10 atoms): 13 s (252 k-points, 8 steps) and 15 s (594 k-points, 5 steps) on 16 vCPUs (AMD EPYC).", "r²SCAN single point with band energies (10 atoms, 280 k-points, bands at 282 k-points): 16 s on 16 vCPUs (AMD EPYC).", "Together these used 33 vCPU-minutes."]}}